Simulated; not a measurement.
{"formula": "BaPdTeO6", "space_group": "P312", "property": "point defect", "of": {"defect": "Pd vacancy"}, "method": {"name": "r²SCAN supercell at one k-point, searched from several starting structures in PBEsol, corrected for its size, and set against HSE06's band edges", "program": "VASP 6.6.1, with our DFT code for the band edges and the permittivity, and pydefect 0.10.1 for the correction"}, "notes": ["Charges from +2 to −4 were calculated, in a supercell of 72 atoms whose images lie 10.4 Å apart. There, at one mean-value k-point, away from Γ, VASP relaxed 41 defect structures with PBEsol, and then, with r²SCAN, the best at each charge that the defect held. A relaxation stops, often at its first step in the second functional, once it is predicted to gain under 4 meV more in the first or 8 meV in the second, and that gain is counted. One that runs out of steps may have up to 50 meV left. The size correction (after Kumagai and Oba) uses a static permittivity of 7.7 to 11.4 by axis.", "The remaining notes are on the crystal's structure and ground state.", "In our tests on compounds of Rh, Ir, Pd, Pt or Au with oxygen or a halogen, the gap in r²SCAN was typically 30 to 50% narrower than HSE06's, which may itself be too wide."], "caution": "Some of these results are doubtful; see the notes after them.", "values": {"host_band_gap_eV": 3.32, "stable_charges": [0, -1, -2, -3, -4], "further_charges_may_be_stable": true, "transition_levels": [{"charges": "0/-1", "above_valence_band_eV": 1.93, "below_conduction_band_eV": 1.39}, {"charges": "-1/-2", "above_valence_band_eV": 2.2, "below_conduction_band_eV": 1.12}, {"charges": "-2/-3", "above_valence_band_eV": 2.76, "below_conduction_band_eV": 0.56}, {"charges": "-3/-4", "above_valence_band_eV": 2.85, "below_conduction_band_eV": 0.46}], "formation_energy_with_fermi_level_at_valence_band_top_eV": {"0": 5.74, "-1": 7.67, "-2": 9.87, "-3": 12.63, "-4": 15.48}, "formation_energy_with_fermi_level_in_mid_gap_eV": 5.74, "growth_for_these_energies": {"chemical_potentials_from_elements_at_0_K_eV": {"Pd": -0.43}, "in_equilibrium_with": ["solid BaTeO₄ from the Materials Project", "solid PdO from the Materials Project"]}, "unpaired_electrons": {"0": 0, "-1": 1, "-2": 0, "-3": 1, "-4": 0}, "capture_of_a_carrier": {"charge_before": -1, "captures": "hole", "zero_phonon_line_eV": 1.93, "relaxation_energy_eV": 1.09, "mean_phonon_energy_meV": null, "huang_rhys_factor": null, "classical_barrier_to_nonradiative_capture_eV": null, "emission_peak_if_radiative_eV": 0.84, "emission_width_at_300_K_eV": 0.58}}, "structure": {"cell": {"a": 5.22, "c": 5.841}, "sites": [["Ba", "1a", 0, 0, 0], ["Pd", "1d", "1/3", "2/3", 0.5], ["Te", "1f", "2/3", "1/3", 0.5], ["O", "6l", 0.3798, 0.0095, 0.6873]], "relaxed_in": "r²SCAN", "starting_structure": "a calculated one from the Alexandria database"}, "ground_state": {"method": "r²SCAN", "program": "our DFT code", "energy_above_hull_meV_per_atom": 0, "magnetic_order": "none"}, "notes_on_the_results": {"notes": ["Aligned by the mean electrostatic potential, HSE06's valence-band top lies 0.96 eV below r²SCAN's, and its conduction-band bottom 0.40 eV above r²SCAN's, whose gap is 1.97 eV with the supercell's settings. These values leave out spin–orbit coupling, which narrows the ground state's gap by 0.05 eV. Unless it is said below, a deep level stays put while those edges move, so its depth changes by that edge's shift.", "It isn't clear whether one of its orbitals shifts with a band edge from r²SCAN to HSE06, which leaves its donor level (between 2.45 and 3.29 eV below the conduction-band bottom) unsettled.", "At a charge of −4, its 6 nearest O (at first 2.01 Å away) move about 0.25 Å outwards. At a charge of −3, with one unpaired electron, its 6 nearest O (at first 2.01 Å away) move about 0.25 Å outwards. At a charge of −2, its 6 nearest O (at first 2.01 Å away) move by up to 0.6 Å outwards and 0.4 Å inwards, and two O have formed a bond of 1.50 Å. At a charge of −1, with one unpaired electron and 81% of the atoms' spin on four O, its 6 nearest O (at first 2.01 Å away) move by up to 0.7 Å outwards and 0.5 Å inwards, and two O have formed a bond of 1.42 Å. At a charge of 0, one O atom nearby moves 1.7 Å, into the empty site, and then has 2 O at 1.45 to 1.49 Å.", "By these energies the crystal can't form from O₂ at 1000 K and 1 bar (−1.10 eV for O), so the growth that needs the least of that gas is taken, whether or not it is the best.", "At a charge of −1 the defect can capture a hole from the valence-band top, which frees 1.93 eV. The atoms then rearrange, by 14.2 amu^½ Å in mass-weighted distance, and give 1.09 eV to phonons, so the emission peaks at 0.84 eV. Of that relaxation, 0.14 eV is the correction for the cell's size, mostly for the ions' polarisation beyond it. The motion and its forces are only those within the cell. An atom moves by 1.5 Å or more, so that distance is too long if a like site lies nearer. By the forces that set off that motion, the phonons' mean energy is 23 meV, and so the Huang–Rhys factor is 48. That makes the band 0.37 eV wide at half its height in the cold, and 0.58 eV at 300 K. The two states' parabolas cross 0.16 eV up, which is the classical barrier to capture without light. Any error in HSE06's gap passes into these energies. One pair of parabolas doesn't describe so long a move, so the phonons' energy, the Huang–Rhys factor and the barrier can't be trusted. The hole is taken from its band's edge, though by this method it first traps itself in this crystal, by 0.37 eV, which would lower the zero-phonon line by as much. In our tests in GaN, this method's emission peaks were 0.15 to 0.9 eV too low.", "At a charge of −2 or above, the vacancy's holes can bond the anions around it in many ways. So further starting structures brought those anions together, or moved one towards the empty site. The most promising new structures, if any, were also relaxed in r²SCAN, and count where it finds them clearly lower. A still lower one isn't ruled out. This method has missed carriers that trap themselves on low-spin Co in its oxides, so it may miss one on Pd here, and a level near a band edge may in truth be deeper. Not every starting structure settled in the search for a distortion that traps a hole at a charge of −4, so a lower state at a charge of −3 may have been missed.", "These further numbers aren't settled. At a charge of −3 the search for a trapped hole found one that is bound by 2.66 eV, but its level reached the gap's other edge, where this method can't follow it. The distortion that traps the hole costs 0.49 eV, so that its light would peak at 0.17 eV.", "The energy at a charge of +1 turns on whether one of its orbitals shifts with a band edge from r²SCAN to HSE06, so neither that nor its levels are settled. Whether a charge more positive than 0 is stable isn't known, since that turns on an energy that this method can't give.", "These numbers aren't settled, and are only for information. With the Fermi level at the valence-band top, the formation energy came out at 5.69 eV at a charge of +2 and 4.88 eV at +1. Counted from the valence-band top, the runs put the level (+1/0) at 0.86 eV.", "The size correction reaches 3.9 eV, so the energy at a charge of −3 and −4 is less sure. By this method, the last electron at a charge of −3 and −4 is bound hardly more deeply, if at all, than one that traps itself in the perfect crystal, which gains 0.69 eV with its self-interaction avoided. So it may belong or pass to the host, and those charges may not be stable. The charge −3 is stable by only 0.05 eV, which is within this method's error, so it may not be stable at all. Only the nearest neighbours are listed, so longer bonds may be left out. In such a compound of Pd, HSE06's gap may be too wide as well as too narrow, and the levels' depths err with it. The edges' error also passes into the formation energies of charged states, and of those with a shallow or localised carrier."], "on_the_method": {"known_error": "This sort of defect wasn't checked systematically, but donors' levels deeper than 0.1 eV were 0.4 eV from measured ones on average, and anion vacancies' 0.6 eV; formation energies were 0.5 eV off for Schottky and Frenkel pairs, nearly all in halides, and a like calculation of neutral oxygen vacancies was 0.8 eV off."}}, "run_times": {"this_property": ["Our DFT code, r²SCAN single point (9 atoms, 81 k-points): 12 s on 4 vCPUs (Intel Xeon).", "Our DFT code, HSE06 single point with band energies (9 atoms, 81 k-points, bands at 1 k-point): 19 s on 16 vCPUs (AMD EPYC).", "Our DFT code, r²SCAN single point with band energies (9 atoms, 180 k-points, bands at 4 k-points): 16 s on 4 vCPUs (Intel Xeon).", "Our DFT code, r²SCAN DFPT Γ-point phonons, permittivity and Born charges with their ground state (9 atoms, 5×5×5 k-mesh, further k-points of its own for the field's response): 25 s on 16 vCPUs (AMD EPYC).", "pydefect, finite-size charge corrections, 49 runs: 2 to 3 s each on 4 vCPUs, summing to 1.8 min.", "Its runs, timed or not, include those on the perfect crystal, and any on an element, but not those behind its hull of competing phases."]}}